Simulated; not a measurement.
{"title": "A matched pair for the selective deposition of Mo: Mo(CO)₆, with no inhibitor, on Ir(111) and on SiO₂", "precursor": "Mo(CO)₆ [hexacarbonylmolybdenum]", "co-reactant": "H₂ [hydrogen]", "series": ["Selective deposition: Mo(CO)₆ [hexacarbonylmolybdenum], with no inhibitor, on two surfaces. The first is each member in turn, and the second is amorphous SiO₂ with 4.1 OH per nm²", "Selective deposition: each precursor, with no inhibitor, on two surfaces. The first is bare Ir(111), and the second is amorphous SiO₂ with 4.1 OH per nm²"], "method": "Plane-wave PAW DFT, on periodic slabs. Learned potentials quenched any glass and proposed the poses and paths, and r²SCAN+rVV10 refined the lowest, so it gives the structures, bond lengths and charges. The other functionals' energies are single points on those structures, with hybrids only where the slab has a gap. A lower pose or path may exist, and only a few sorts of first reaction were searched.", "known_errors": "Such calculations failed our test of whether they predict a measured selectivity. A kinetic rule, which we fixed beforehand, turned their energies into a call of growth on one surface, on the other, or with no selectivity. It was right for 22 of 50 published cases (44%), where always saying “no selectivity” is right for 25. Of the 25 selective cases it got 6 and had 3 backwards, and it called 9 of the other 25 selective. Where all the functionals agreed it was right for 19 of 38. On 24 further cases it got 11, as does that same guess. This tests the slabs, the energies and that rule together, and says nothing of any one energy's accuracy. The simpler comparisons of rates that are given here weren't tested themselves, and neither they nor the methods' agreement should be read as a forecast of whether or where a film grows. Each surface is one small, ideal patch, which is taken to stay as it is. A rate is that of the most reactive site that was found, however scarce, so a face with few such sites can seem as reactive as one with many. Steps, grain boundaries, dirt, later reactions, the precursor's decomposition in the gas and the growth of nuclei are left out, so a ratio of first steps' rates isn't a film's selectivity. This method's transition states missed our check against measurements: r²SCAN+rVV10 put 18 of 19, mostly of small molecules on silicon and metals, lower against the gas than experiments do, and was off by 0.38 eV on average (76% of their mean size, or 3.7 decades in a rate at 250 °C), and rev-vdW-DF2 by 0.30 eV (59%). A second check judged r²SCAN+rVV10's mean errors by pass marks that we fixed beforehand. Its measurements are mostly of small molecules, and its desorptions mostly of weakly bound ones, near 200 K. The 55 free-energy barriers to desorption from metals were 22% off, mostly too high, which passes, but is no better than guessing one value for all (rev-vdW-DF2 was 30% off, mostly too low, and misses). Without Au and Ag r²SCAN+rVV10's error is 32%, which would miss. The 31 on bare oxides and graphite were 18% off, which passes (rev-vdW-DF2 was 29% off, and misses). The 20 prefactors of desorption were 1.5 decades off, mostly too high, which only just passes, but is no better than guessing one value for all. The 16 free-energy barriers to a first reaction on metals were 26% off, mostly too low, which misses (rev-vdW-DF2 was 26% off, mostly too low, and misses). The 14 free-energy barriers to a layer's decomposition on metals were 51% off, mostly too high, which misses, and is no better than guessing one value for all (rev-vdW-DF2 was 50% off, and misses). The worst was four times too high, in a perfect layer that left its fragments no free site, and 3 more layers gave no value. The 10 chances that a precursor reacts at a collision were 4.2 decades off, too high in 8, which misses, and is no better than guessing one value for all (rev-vdW-DF2 was 4.0 decades off, too high in 8, and misses). About half of those references are our estimates from the dose that saturates a face, whereas the calculation is for its best site. The 12 chances that H₂ or CH₄ reacts at a collision with a metal were 1.6 decades off, too high in 12, which passes (rev-vdW-DF2 was 1.0 decades off, too high in 10, and passes). The 43 full layers' densities were 27% off, which misses. On metals the outcome was right for 42 of 43 molecules that react on heating, and 18 of 27 that leave whole, which misses. Another 5 of its slowest cases hadn't ended. No rate was checked for a precursor of Mo, Ru or Hf, on a native oxide, or for any precursor on a layer. The SiO₂ slab isn't in its lowest form. The values here count from the slab as it was prepared, unless they say otherwise.", "definitions": "Energies are electronic ones, in eV, with no zero-point term. A binding energy, a top and a reaction energy count from the surface and the molecule apart, and are negative where they lie lower. A reaction's top is its highest saddle, or what stands in for one, and its products may lie higher still. Its barrier is that top above the whole molecule's bound state, as it's given. No barrier was searched between that state and the gas or a path's start, so the desorption barrier is taken as the binding's size. A reaction's values are those of the site where its path was followed, and its product may lie lower at another. A table of the fastest reaction's rates takes each method's own fastest at each temperature. A star marks what is bound to the surface, and ·H a molecule or ligand that has taken up a hydrogen.", "rates": {"about": "Rates are by transition-state theory, from each named method's energies on r²SCAN+rVV10's structures, with a value for each temperature. The spread is the range of the methods' logarithms. rev-vdW-DF2 and optB88-vdW are close kin, so their agreement shows little. Gases are ideal, with their translation, rigid rotation, symmetry number and spin. Calculated vibrations are r²SCAN+rVV10's harmonic ones, of the whole molecule and of the surface's light atoms that it engages. A small imaginary one counts as real, and any under 50 cm⁻¹ is raised to that. Estimated vibrations come from a rule of ours, which turns a gas's rigid motions into soft vibrations and is fitted to calculated ones, so their prefactors are only typical ones. On 919 calculated states, most of them outside that fit, it misses the free energy's thermal part by 12% on average (about 13-fold in a rate at 280 °C), and by far more with bulky ligands, so it's shifted to match a like calculated state where there is one. Every site is taken to cover 0.2 nm², to match the calculated one, to ignore its neighbours and to trap each molecule that strikes it while it's empty. Desorption follows from that by detailed balance. “At once” marks a constant over kT/h, about 10¹³ s⁻¹, where this theory fails and no spread is given. A reaction's rate is how fast an unreacted site is converted for good, if that were its only reaction. A product can fall back until its by-product leaves, or until a further step uses it up, which is assumed to take a second. Only the time that a site spends unreacted is counted, so a rate can exceed that step's. A reaction with no barrier, whose product lies below the bound molecule, is taken straight from the gas, with no wait as that molecule, so its rate is an upper limit. An H atom that splits off an arriving molecule on a metal is assumed not to return. The rate includes the wait for a molecule, so it can't exceed the collisions, and methods that all reach that limit may still differ on the barrier. Tunnelling, other conformers and a weakly bound molecule's free gliding are left out, so the spread isn't the whole error. These are single steps on an ideal face, and not rates of growth.", "celsius": [150, 250, 350], "pressures_Pa": {"precursor": 10, "co-reactant": 100}}, "surfaces": {"Ir(111)": {"is": "bare Ir(111)", "work_function_eV": {"r²SCAN+rVV10": 5.63}}, "SiO₂": {"is": "amorphous SiO₂ with 4.1 OH per nm²", "note": "This is one patch of 1.5 nm² of one glass, whose sites differ from each other and from other patches'. It has strained small rings, and hollows about 5 Å deep.", "slab's_band_edges_from_the_vacuum_eV": {"r²SCAN+rVV10": {"highest_filled": -8.15, "lowest_empty": -1.93}, "HSE06-D3(BJ)": {"highest_filled": -9.09, "lowest_empty": -1.75}}}}, "precursor_on_the_clean_surfaces": {"SiO₂": {"cell": "1.45 nm², 101 atoms before the gas, 1×1 k-points and 540 eV", "whole_molecule": {"held_by": "2 hydrogen bonds between its O and the face's H", "shortest_distances_Å": {"its O to the face's H": 1.9}, "bader_charge_of_the_bound_molecule_e": 0.0, "binding_energy_eV": {"r²SCAN+rVV10": -0.76, "rev-vdW-DF2": -0.64, "HSE06-D3(BJ)": -0.89, "ωB97M-V": -0.78}, "vibrations": "calculated"}, "fastest_reaction_by_r²SCAN+rVV10_at_250_C": {"equation": "Mo(CO)₆ → Mo(CO)₅* + CO", "sort": "loss of its CO to the gas", "lengths_at_its_top_Å": {"Mo–C, parting": 3.02, "Mo–O, forming": 2.88}, "barrier_eV": {"r²SCAN+rVV10": 1.13, "rev-vdW-DF2": 1.16, "optB88-vdW": 1.09, "HSE06-D3(BJ)": 1.14, "ωB97M-V": 0.99, "spread": "0.17 eV (15%)"}, "reaction_energy_with_the_by_product_in_the_gas_eV": {"r²SCAN+rVV10": 0.25, "rev-vdW-DF2": 0.41, "optB88-vdW": 0.06, "HSE06-D3(BJ)": 0.16, "ωB97M-V": 0.05, "spread": "0.36 eV (144%)"}, "desorption_barrier_of_the_by_product_eV": {"r²SCAN+rVV10": 0.11, "rev-vdW-DF2": 0.09, "optB88-vdW": 0.14, "HSE06-D3(BJ)": 0.12, "ωB97M-V": 0.11, "spread": "0.05 eV (45%)"}, "vibrations": "calculated", "log10_prefactor_per_second_at_250_C": 13.3}}}, "co_reactant_on_the_clean_surface": {"Ir(111)": {"cell": "1.02 nm², 64 atoms before the gas, 3×3 k-points and 570 eV", "whole_molecule": {"held_by": "no bond or hydrogen bond, going by distances", "shortest_distances_Å": {"its H to the face's Ir": 3.02}, "bader_charge_of_the_bound_molecule_e": -0.01, "binding_energy_eV": {"r²SCAN+rVV10": -0.05, "rev-vdW-DF2": -0.04, "optB88-vdW": -0.05, "spread": "0.01 eV"}, "vibrations": "calculated", "desorption": {"log10_prefactor_per_second_at_250_C": 11.0, "log10_rate_constant_per_second": {"r²SCAN+rVV10": [11.4, 11.3, 11.3], "rev-vdW-DF2": [11.6, 11.5, 11.4], "optB88-vdW": [11.4, 11.3, 11.3], "spread": [0.2, 0.2, 0.1]}}}, "fastest_reaction_by_r²SCAN+rVV10_at_250_C": {"equation": "H₂ → H* + H*", "doubts": ["Some of these results are doubtful; see the notes after them."], "sort": "scission of its H–H bond", "bader_charge_of_the_gas's_atoms_at_its_end_e": -0.11, "vibrations": "calculated", "notes_on_the_results": {"doubts": ["No barrier was found on the path to its product. By r²SCAN+rVV10 at 250 °C its H could return within a second, so its rate holds only if that H is carried off."]}}, "log10_rate_of_the_fastest_reaction_per_site_per_second": {"r²SCAN+rVV10": [6.3, 6.2, 6.2], "rev-vdW-DF2": [6.3, 6.2, 6.2], "optB88-vdW": [6.3, 6.2, 6.2], "spread": [0.0, 0.0, 0.0]}}}, "co_reactant_on_what_the_precursor_leaves_at_250_C": {"SiO₂": {"the_fragment": "It's the product of Mo(CO)₆ → Mo(CO)₅* + CO. The fragment is taken as given. By r²SCAN+rVV10 at 250 °C and 10 Pa it forms at 10^-4.7 s⁻¹ for each site. An atom that is called the face's may be the fragment's.", "cell": "1.45 nm², 112 atoms before the gas, 1×1 k-points and 540 eV", "doubts": ["Some of these results are doubtful; see the notes after them."], "whole_molecule": {"held_by": "no bond or hydrogen bond, going by distances", "shortest_distances_Å": {"its H to the face's Si": 3.43}, "bader_charge_of_the_bound_molecule_e": 0.0, "binding_energy_eV": {"r²SCAN+rVV10": -0.07, "rev-vdW-DF2": -0.12, "optB88-vdW": -0.1, "HSE06-D3(BJ)": -0.1, "ωB97M-V": -0.05, "spread": "0.07 eV"}, "vibrations": "calculated", "desorption": {"log10_prefactor_per_second_at_250_C": 11.3, "log10_rate_constant_per_second": {"r²SCAN+rVV10": [11.5, 11.5, 11.5], "rev-vdW-DF2": [10.9, 11.0, 11.0], "optB88-vdW": [11.2, 11.2, 11.2], "HSE06-D3(BJ)": [11.1, 11.2, 11.2], "ωB97M-V": [11.7, 11.7, 11.6], "spread": [0.8, 0.7, 0.6]}}}, "fastest_reaction_by_r²SCAN+rVV10_at_250_C": {"equation": "Mo(CO)₅* + H₂ → Mo(CO)₅(H₂), which leaves the face", "sort": "displacement of the whole fragment from the face", "lengths_at_its_top_Å": {"Mo–O, parting": 3.05, "Mo–H, forming": 2.65}, "barrier_eV": {"r²SCAN+rVV10": 0.42, "rev-vdW-DF2": 0.44, "optB88-vdW": 0.45, "HSE06-D3(BJ)": 0.39, "ωB97M-V": 0.41, "spread": "0.06 eV (14%)"}, "top_eV": {"r²SCAN+rVV10": 0.35, "rev-vdW-DF2": 0.31, "optB88-vdW": 0.36, "HSE06-D3(BJ)": 0.29, "ωB97M-V": 0.36, "spread": "0.07 eV (20%)"}, "reaction_energy_with_the_by_product_in_the_gas_eV": {"r²SCAN+rVV10": 0.83, "rev-vdW-DF2": 0.69, "optB88-vdW": 1.06, "HSE06-D3(BJ)": 0.88, "ωB97M-V": 0.79, "spread": "0.37 eV (45%)"}, "desorption_barrier_of_the_by_product_eV": {"r²SCAN+rVV10": 0.82, "rev-vdW-DF2": 0.72, "optB88-vdW": 0.97, "HSE06-D3(BJ)": 0.97, "ωB97M-V": 0.81, "spread": "0.25 eV (30%)"}, "vibrations": "calculated", "log10_prefactor_per_second_at_250_C": 10.7}, "log10_rate_of_the_fastest_reaction_per_site_per_second": {"r²SCAN+rVV10": [0.0, 1.2, 1.9], "rev-vdW-DF2": [0.7, 1.6, 2.2], "optB88-vdW": [-2.5, -0.1, 1.4], "HSE06-D3(BJ)": [-0.3, 1.5, 2.3], "ωB97M-V": [0.1, 1.2, 1.9], "spread": [3.2, 1.7, 0.9]}, "other_reactions": [{"equation": "Mo(CO)₅* + H₂ → Mo(CO)₄(H₂)* + CO", "doubts": ["Some of these results are doubtful; see the notes after them."], "r²SCAN+rVV10": {"top_eV": 1.08, "reaction_energy_with_the_by_product_in_the_gas_eV": 0.98}, "notes_on_the_results": {"doubts": ["Its saddle is DFT's version of a proposed path's top, and wasn't joined to the reactants and the product, so a higher one may lie on the way."]}}], "notes_on_the_results": {"doubts": ["D3's coefficients for Mo switch near these structures, by a step of about 0.08 eV for each such atom, so HSE06-D3(BJ)'s values are less sure."]}}}, "run_times": {"about": "Measured hours of all the calculations that this pair draws on, most of which other records share. A card is a GPU.", "programs": ["dft", "dft", "PET-MAD-S 1.6.0", "simple-dftd3 1.7"], "r²SCAN+rVV10": {"core_hours": 608.1}, "rev-vdW-DF2": {"core_hours": 35.8}, "optB88-vdW": {"core_hours": 43.47}, "HSE06-D3(BJ)": {"core_hours": 7.72, "card_hours": 0.04}, "ωB97M-V": {"core_hours": 40.62, "card_hours": 0.08}, "searches, and other runs": {"core_hours": 124.42, "card_hours": 0.1}}}